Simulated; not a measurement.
{"formula": "CaYGa2Al2", "space_group": "P-3m1", "property": "orbital make-up of the electronic states", "method": {"name": "r²SCAN, with Löwdin's projections of the states", "program": "our DFT code", "known_error": "In our tests on 61 crystals, our DFT code and VASP agreed within 0.05 eV on a centre and 1 point on a share nine times in ten, but another choice of orbitals often changes a share by 10 to 60% of itself, and typically moves a centre by 0.1 eV, or by 0.3 for an early metal's d and 0.7 for a metal's p."}, "notes": ["Our DFT code projects the states on free atoms' orbitals, made orthogonal by Löwdin's method, and our own script averages over energy, so counts and shares are approximate.", "A shell's centre is the mean energy of the middle 80% of its filled states, over all its element's atoms, and its marks are the means around their 10% and 90% points. Its count includes its share of the bonds, so a formally empty shell has one too.", "Energies are from the Fermi level, and states are counted down to −17 eV. A shell may have gaps between its marks, so its centre is a mean and needn't be a level. Weight in a distant band can pull a mark far out, and the centre too.", "Densities of states are of both spins, and are converged to about 5%, except beside narrow peaks and in dips. Those at the Fermi level are averaged over about 0.1 eV, so beside a steep edge they take in its tail.", "The rest of the states lies in shells that aren't named, such as most elements' outer s, or in no orbital, as between the atoms. Most metals' empty p shells aren't projected on, so their neighbours' counts and shares take in part of that weight.", "The empty d shell of Ca is projected on for the shares, and not for the counts.", "The d shells of Ca and Y are wide enough to take in part of the neighbours' states, so their weight in the filled states and at the Fermi level can be too high."], "structure": {"cell": {"a": 4.271, "c": 8.617}, "sites": [["Ca", "1a", 0, 0, 0], ["Y", "1b", 0, 0, 0.5], ["Ga", "2d", "1/3", "2/3", 0.2667], ["Al", "2d", "1/3", "2/3", 0.7365]], "relaxed_in": "r²SCAN", "starting_structure": "a calculated one from the Alexandria database"}, "values": {"filled_shells": {"Y 4d": {"electrons_per_atom": 2.0, "centre_eV": -2.07, "lower_mark_eV": -6.4, "upper_mark_eV": -0.3}, "Ga 4s": {"electrons_per_atom": 1.0, "centre_eV": -6.97, "lower_mark_eV": -8.6, "upper_mark_eV": -3.3}, "Ga 4p": {"electrons_per_atom": 2.7, "centre_eV": -2.36, "lower_mark_eV": -5.6, "upper_mark_eV": -0.6}, "Al 3p": {"electrons_per_atom": 2.4, "centre_eV": -2.59, "lower_mark_eV": -7.2, "upper_mark_eV": -0.5}}, "states_at_the_fermi_level_per_eV_per_atom": 0.32, "mean_states_per_eV_per_atom_in_ranges_from_the_fermi_level": {"−1.5 to 0 eV": 0.55, "−0.3 to 0 eV": 0.43, "0 to 0.3 eV": 0.31, "0 to 1.5 eV": 0.33}, "shares_at_the_fermi_level_percent": {"Al 3p": 30, "Y 4d": 29, "Ga 4p": 20, "Ca 3d": 17, "Ga 4s": 1, "the rest": 4}, "states_at_the_fermi_level_per_eV_per_atom_of_its_element": {"Ca 3d": 0.32, "Y 4d": 0.56, "Ga 4s": 0.009, "Ga 4p": 0.19, "Al 3p": 0.29}}, "ground_state": {"method": "r²SCAN", "program": "our DFT code", "energy_above_hull_meV_per_atom": 49, "magnetic_order": "none"}, "notes_on_the_results": {"notes": ["Within 1.5 eV of the Fermi level the density of states, per eV and atom and averaged over about 0.1 eV, is highest (0.65) at −0.90 eV. It stays above half of that from −2.88 to −0.03 eV, which reaches beyond those 1.5 eV. Within 1.5 eV of the Fermi level it is lowest (0.15) at the upper end of that range."]}, "run_times": {"this_property": ["Our DFT code, r²SCAN single point with density of states, 2 runs (6 atoms, 400 k-points, 2,592-point k-mesh for the density of states): 10 s each on 16 vCPUs (AMD EPYC).", "Of these, the runs added for the analysis of the shells (methods run: r²SCAN) used 2.7 vCPU-minutes.", "Of these, the runs added for the analysis of the Fermi level (methods run: r²SCAN) used 2.7 vCPU-minutes.", "A calculation may also rest on runs that weren't added for it."]}}